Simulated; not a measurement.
{"formula": "KCuI2Br6", "space_group": "P-1", "property": "refractive index and optical absorption", "method": {"name": "r²SCAN+rVV10 by independent particles, moved to HSE06's gap, without excitons, local fields, phonons or spin–orbit coupling", "program": "dft", "known_error": "In our tests on 54 crystals with direct gaps over 1.2 eV, it missed the refractive index measured below the gap by 3% on average, while Abbe numbers were about a quarter too high, and absorption near the edge was often only half the measured."}, "notes": ["The onsets share the error of HSE06's gap. In our tests on 80 compounds of Cu or Ag, HSE06 missed the measured gap by 0.35 eV on average, and was usually too narrow.", "Coordinates of k are in the reciprocal axes of the conventional cell.", "The remaining notes are on the crystal's structure and ground state.", "r²SCAN+rVV10 puts Cu's and Ag's filled d levels too high, so such a compound's gap is typically 1 to 2 eV too narrow, and can close.", "With spin–orbit coupling a gap in r²SCAN+rVV10 is usually too narrow, so it needn't be nearer the real one than the gap without."], "caution": "Some of these results are doubtful; see the notes after them.", "values": {"refractive_index_at_long_wavelengths": 2.91, "electronic_permittivity": 9.42, "refractive_index_at_589_nm": 1.84, "refractive_index_at_589_nm_by_polarisation": {"at 28° from b": 1.17, "at 54° from a": 1.76, "at 36° from a": 2.58}, "birefringence_at_long_wavelengths": 2.357, "birefringence_at_589_nm": 1.415, "abbe_number": null, "onset_of_direct_absorption_at_1_per_μm_eV": 0.7, "onset_above_band_gap_eV": 0.18, "onset_of_direct_absorption_at_10_per_μm_eV": 0.88, "direct_absorption_at_589_nm_per_μm": 11, "efficiency_of_an_ideal_solar_cell_0.5_μm_thick_by_direct_absorption_percent": 14.1}, "structure": {"cell": {"a": 6.805, "b": 7.383, "c": 7.984, "alpha": 98.32, "beta": 109.84, "gamma": 109.35}, "sites": [["K", "1a", 0, 0, 0], ["Cu", "1g", 0, 0.5, 0.5], ["I", "2i", 0.3279, 0.7236, 0.1486], ["Br", "2i", 0.1492, 0.7893, 0.4046], ["Br", "2i", 0.185, 0.3322, 0.3899], ["Br", "2i", 0.4613, 0.7042, 0.8761]], "relaxed_in": "r²SCAN+rVV10", "starting_structure": "a calculated one from the Alexandria database"}, "ground_state": {"method": "r²SCAN+rVV10", "program": "dft", "energy_above_hull_meV_per_atom": 79, "magnetic_order": "none"}, "notes_on_the_results": {"notes": ["Every transition is moved up by 0.46 eV, which makes the least direct gap 0.70 eV, as in HSE06. The band gap in HSE06 is 0.52 eV, and without phonons nothing is absorbed between the two.", "The transition across r²SCAN+rVV10's least direct gap, at the zone-boundary point k = (0, 0.5, 0), is weak: its Kane energy 2|p|²/m is 0.07 eV, as a mean over polarisations. No transition at that point up to 3.0 eV higher has a mean Kane energy of 1 eV.", "Some polarisation reaches 1 per μm at 0.70 eV, and at 0.81 eV all of them do, a spread of 0.11 eV. The first polarisation lies at 29° from b and the last at 49° from c, 61° apart.", "Up to 8 eV, the mean ε₂, smoothed by 0.1 eV, has peaks of 13 at 1.0 eV, 7.9 at 3.6 eV and 0.67 at 5.6 eV.", "Light of 589 nm lies above the direct gap, so the index there is the real part of a complex one, which we haven't tested and which can change fast with the wavelength. The mean index rises by 0.2942 from 656 to 486 nm, for an Abbe number of 2.9, which doesn't count, since the crystal absorbs at or near those wavelengths.", "The mean indices, the absorption, its onsets and the efficiency are from n and k averaged over the three principal polarisations, whose permittivities are the eigenvalues of the complex tensor. The electronic permittivity is the mean of those eigenvalues in the static limit, and so needn't be the mean index squared. At 589 nm the three polarisations have indices of 1.21, 1.76 and 2.55, and coefficients 4πk/λ of 22, 1.8 and 8.0 per μm. The principal polarisations aren't all linear here, so their indices differ from those of linear ones, which give the birefringence. The onsets that are given for single polarisations are for linear ones, which needn't be these. Where the polarisations differ much, a real film or powder can be far from their mean, depending on its grains' size and orientation.", "Sunlight (AM1.5G) offers 66.3 mA/cm² above the band gap of 0.52 eV, of which a film 500 nm thick on a mirror, with no reflection at its front, absorbs 60.1 by direct transitions. With only the radiative loss of a perfect absorber with that gap, a film's efficiency would be 14.1%. That is as uncertain as the absorption near the edge.", "The shift exceeds the gap that it corrects, so the strength of the absorption near the edge is uncertain. Local fields, which are strong in a molecule or a molecular ion, would lower the index most along its bonds, and can halve the birefringence. If p, d or f levels of I form a band edge, spin–orbit coupling mixes them, which can brighten a weak or forbidden transition, though not one that parity forbids, and can shrink the spread between polarisations.", "Where absorption is strong near so narrow a direct gap, a small error in that gap changes the index greatly, even at long wavelengths. So the index, the permittivity and any birefringence may be far off.", "Spin–orbit coupling, which is left out, narrows the least direct gap by 0.09 eV, and may move the onsets by as much.", "The remaining notes are on the crystal's structure and ground state.", "Spin–orbit coupling takes the ground state's density of states at the Fermi level from 0.00 to 0.17 per eV per atom."]}, "run_times": {"this_property": ["HSE06 single point with band energies, 2 runs (10 atoms, 48 k-points): 14 s (bands at 7 k-points) and 30 s (bands at 9 k-points) on 32 vCPUs.", "HSE06 single point (10 atoms, 48 k-points): 20 s on 32 vCPUs (Intel Xeon).", "r²SCAN+rVV10 single point with independent-particle optics (10 atoms, 100 k-points, 111 bands, k·p interpolation between the k-points): 57 s on 16 vCPUs (Intel Xeon).", "r²SCAN+rVV10 single point with independent-particle optics (10 atoms, 100 k-points, 1 k-point for the optics, 14 empty bands): 23 s on 16 vCPUs (Intel Xeon).", "Together these used 55 vCPU-minutes."]}}